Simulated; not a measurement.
{"material": "amorphous HfO₂", "nominal_atomic_percent": {"Hf": 33.33, "O": 66.67}, "how_its_cells_were_made": "The learned potential PET-MAD-S 1.6 cooled 6 melts of about 99 atoms (starting temperature 4300 to 4500 K) at 95 to 99 K/ps, with its pressure corrected to DFT's, to 45% of their starting temperature, and then to 300 K in a few ps. VASP, in r²SCAN+rVV10 without spin, then relaxed each glass's atoms and volume at 0 K. Springs kept the hot anions from pairing. So fast a quench leaves more disorder than a real glass has, and the composition may really crystallise or unmix.", "cell": "Number 1 of 6. One cell's values scatter about the glass's.", "atoms_in_the_cell": {"Hf": 33, "O": 66}, "structure": {"method": "A learned potential's quench, last relaxed in r²SCAN+rVV10 by our DFT code.", "cubic_cell_side_angstrom": 10.693, "positions_angstrom": {"Hf": [[8.38, 6.31, 5.97], [4.21, 0.09, 0.68], [6.49, 5.77, 3.33], [9.81, 0.69, 7.44], [9.3, 0.59, 2.41], [2.68, 4.19, 7.3], [8.09, 3.21, 5.09], [10.23, 9.66, 10.43], [0.23, 6.8, 7.97], [10.55, 8.21, 3.27], [4.62, 6.21, 6.07], [7.03, 0.94, 9.78], [5.41, 6.34, 10.24], [7.64, 8.74, 8.0], [6.91, 8.85, 1.68], [1.66, 1.79, 1.55], [4.43, 3.16, 3.95], [3.21, 7.83, 3.12], [0.74, 2.08, 4.95], [8.15, 3.86, 8.77], [6.95, 2.76, 1.82], [4.95, 10.69, 3.73], [2.32, 9.32, 6.09], [5.12, 3.42, 9.21], [7.8, 9.28, 4.8], [5.42, 1.07, 6.73], [3.08, 4.82, 1.59], [2.2, 1.09, 8.57], [0.78, 4.18, 10.07], [9.6, 4.52, 2.49], [4.45, 8.88, 8.54], [2.25, 7.58, 0.07], [1.13, 5.47, 4.74]], "O": [[6.14, 7.82, 8.96], [1.05, 8.37, 7.21], [8.92, 7.2, 7.93], [6.15, 10.0, 0.15], [3.07, 0.56, 2.26], [3.37, 9.37, 10.2], [6.61, 5.07, 9.15], [6.46, 6.99, 1.1], [4.52, 4.6, 0.05], [10.58, 3.41, 1.11], [1.57, 5.41, 8.57], [8.42, 5.16, 4.19], [6.47, 3.55, 3.84], [8.61, 2.45, 3.07], [7.69, 4.7, 1.81], [4.67, 6.9, 4.15], [0.44, 1.34, 3.17], [5.01, 1.51, 10.18], [1.51, 8.45, 1.82], [4.88, 4.69, 2.56], [4.82, 9.25, 2.22], [6.98, 2.99, 10.43], [2.44, 0.94, 10.48], [9.71, 4.87, 9.37], [10.62, 3.86, 4.1], [3.43, 10.46, 7.53], [5.9, 10.16, 5.42], [1.16, 0.53, 6.33], [0.42, 7.96, 9.83], [9.08, 9.12, 1.43], [1.52, 5.73, 0.47], [10.45, 6.27, 2.87], [3.71, 7.13, 9.37], [8.62, 10.05, 6.65], [3.35, 9.52, 4.35], [3.76, 2.4, 7.87], [9.63, 9.99, 3.91], [6.91, 1.82, 5.71], [4.19, 1.44, 5.04], [7.93, 1.11, 0.96], [10.47, 5.88, 6.23], [6.42, 2.31, 8.12], [8.31, 4.3, 6.82], [6.46, 5.67, 5.45], [5.35, 1.64, 2.44], [2.64, 3.18, 2.91], [1.42, 7.95, 4.5], [2.39, 5.88, 3.23], [3.93, 8.1, 6.77], [6.1, 10.33, 8.15], [9.68, 1.99, 5.86], [8.84, 1.86, 8.73], [9.27, 7.75, 4.85], [0.03, 0.48, 0.92], [7.14, 7.79, 3.44], [0.43, 0.03, 8.84], [3.75, 6.9, 1.29], [1.24, 2.85, 8.45], [8.58, 9.99, 9.38], [7.06, 7.95, 6.27], [4.22, 4.23, 5.54], [2.36, 3.31, 0.35], [1.74, 3.6, 5.65], [4.42, 4.99, 7.95], [7.16, 10.38, 3.13], [2.52, 5.95, 6.14]]}}, "density": {"method": "The volume that VASP's r²SCAN+rVV10 gave after the learned potential's quench.", "known_error": "It was 4% from the measured density (root mean square) in 45 oxide glasses and dense films.", "g_per_cm3": 9.43}, "thermal_conductivity": {"method": "Calculated by the harmonic theory of Allen and Feldman, in r²SCAN+rVV10 without spin, by our plane-wave PAW DFT code. That relaxed the cell's atoms again at its volume, to 0.003 eV/Å, and found its force constants by perturbation theory, at 500 eV and Γ. They were interpolated to 4×4×4 wavevectors, with the long-ranged forces of the Born charges. A mode's diffusivity sums its couplings to the others by the heat flux, and we gave that sum's delta function a Gaussian's standard deviation of 1.1 meV, which is four spacings of the lower half of the modes. The modes have Bose–Einstein statistics, and the structure is frozen at every temperature. Anharmonicity, the long free paths of sound waves, any electrons' heat and a film's interfaces are left out.", "known_error": "It usually reads low, and it failed its check on films. For about 55 bulk oxide glasses at room temperature, it gave a median 0.8 of the measured value, and 0.65 to 1.1 for eight in ten. About a quarter of those were measured as diffusivities, which we multiplied by our own heat capacities. For 19 oxide and nitride films the median was 0.8 too, but that range was 0.5 to 1.6, and it predicted the changes between one laboratory's films no better than assuming none. In–Zn and In–Ga–Zn oxides read 0.45 to 0.75, and no oxide of Hf or Zr could be checked. Other temperatures are nearly unchecked, and the cold values can be much lower still, as Si₃N₄'s was at 100 K.", "at_300_k_w_per_m_k": 0.847, "along_x_y_and_z_at_300_k_w_per_m_k": [0.816, 0.848, 0.877], "by_temperature_w_per_m_k": {"100 K": 0.417, "150 K": 0.573, "200 K": 0.694, "250 K": 0.783, "300 K": 0.847, "400 K": 0.928, "500 K": 0.974, "600 K": 1.0}}, "dielectric_response": {"method": "Perturbation theory in r²SCAN+rVV10 by our DFT code, on a shifted 2×2×2 mesh, with the ions' part from the harmonic modes at Γ. One soft mode can dominate that part in a cell.", "known_error": "These weren't themselves checked against measurements. In 356 oxide cells both constants were a median 2% above those of a method in VASP, whose static constant erred by about 25% against measured oxides. That one was 1.6 to 1.8 times too high for five of nine films with much La or Zr, and only 0.4 to 0.6 of the four highest measured constants, those of Nb₂O₅, SrTa₂O₆, LaLuO₃ and a bismuth borate.", "electronic_dielectric_constant": 4.36, "static_dielectric_constant": 18.9, "mean_born_charges_e": {"Hf": 4.99, "O": -2.49}}, "run_times": ["r²SCAN+rVV10 relaxation, perturbation theory with a field and Allen–Feldman sums in our DFT code (99 atoms): 878 s on 16 vCPUs (AMD EPYC)."]}